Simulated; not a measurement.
{"formula": "Cu2HfTe2S", "space_group": "C2/m", "property": "point defect", "of": {"defect": "Al on Hf's site"}, "method": {"name": "r²SCAN supercell at one k-point, searched from several starting structures in PBEsol, corrected for its size, and set against HSE06's band edges", "program": "VASP 6.6.1, with our DFT code for the band edges and the permittivity, and pydefect 0.10.1 for the correction", "known_error": "Twenty-four acceptors' levels were 0.26 eV from measured ones on average, and mostly too deep; formation energies were 0.5 eV off for Schottky and Frenkel pairs, nearly all in halides, and a like calculation of neutral oxygen vacancies was 0.8 eV off; those tests had no host whose gap r²SCAN closes."}, "notes": ["Charges from +1 to −1 were calculated, in a supercell of 48 atoms whose images lie 10.8 Å apart. There, at one mean-value k-point, away from Γ, VASP relaxed eight defect structures with PBEsol, and then, with r²SCAN, the best at each charge that the defect held. A relaxation stops, often at its first step in the second functional, once it is predicted to gain under 4 meV more in the first or 8 meV in the second, and that gain is counted. One that runs out of steps may have up to 50 meV left. The size correction (after Kumagai and Oba) uses a static permittivity of 10 to 26 by axis, from our DFT code's perturbation theory with r²SCAN. That functional gives this crystal a direct gap of only 0.38 eV, so the permittivity is a rough one, from a coarse k-mesh that avoids the points of high symmetry.", "The remaining notes are on the crystal's structure and ground state.", "r²SCAN puts Cu's and Ag's filled d levels too high, so such a compound's gap is typically 0.6 to 1.1 eV too narrow, and can close."], "caution": "Some of these results are doubtful; see the notes after them.", "structure": {"cell": {"a": 20.422, "b": 3.977, "c": 7.238, "beta": 103.85}, "sites": [["Cu", "4i", 0.0536, 0, 0.1445], ["Cu", "4i", 0.2872, 0, 0.5806], ["Hf", "4i", 0.3565, 0, 0.9692], ["Te", "4i", 0.0689, 0, 0.7899], ["Te", "4i", 0.2511, 0, 0.2164], ["S", "4i", 0.403, 0, 0.6972]], "relaxed_in": "r²SCAN", "starting_structure": "a calculated one from the Open Quantum Materials Database"}, "values": {"host_band_gap_eV": 0.4, "stable_charges": [0, -1], "transition_levels": [{"charges": "0/-1", "above_valence_band_eV": 0.02, "below_conduction_band_eV": 0.38, "kind": "shallow acceptor"}], "formation_energy_with_fermi_level_at_valence_band_top_eV": {"0": 0.9, "-1": 0.92}, "formation_energy_with_fermi_level_in_mid_gap_eV": 0.72, "growth_for_these_energies": {"favours_the_defect": "most", "chemical_potentials_from_elements_at_0_K_eV": {"Al": -1.25, "Hf": -2.68}, "in_equilibrium_with": ["the phases into which the crystal would decompose, in its place", "elemental Cu", "solid Cu₇Te₄ from OQMD", "solid Cu₂HfTe₃ from the Materials Project", "solid CuAlTe₂ from the Materials Project"]}}, "ground_state": {"method": "r²SCAN", "program": "our DFT code", "energy_above_hull_meV_per_atom": 53, "magnetic_order": "none"}, "notes_on_the_results": {"notes": ["Aligned by the mean electrostatic potential, HSE06's valence-band top lies 0.30 eV below r²SCAN's, and its conduction-band bottom 0.04 eV above r²SCAN's, whose gap is 0.06 eV with the supercell's settings. Spin–orbit coupling is left out, and may narrow that gap by up to a few tenths of an eV. Unless it is said below, a deep level stays put while those edges move, so its depth changes by that edge's shift.", "The level (0/−1) is shallow: no deeper state of its hole was found by a search that began in PBEsol, and a hydrogen-like model with a calculated band mass of 0.27 free-electron masses binds it by roughly 0.018 eV.", "At a charge of −1, it has 1 S at 2.25 Å, 4 Te at 2.68 to 3.18 Å and 1 Cu at 2.75 Å, where Hf had 1 S at 2.38 Å, 1 Cu at 2.83 Å and 5 Te at 2.84 to 3.11 Å (of which 1 Te is now 3.24 Å away).", "These energies put the crystal 53 meV per atom above its competing phases of other formulas, so it is taken as level with them, which narrows the chemical potentials' range or fixes them.", "With the Fermi level at the valence-band top, the formation energy is 1.90 eV at a charge of +1. By these runs that charge is never stable, and in a larger cell the defect may not keep it.", "No growth is in equilibrium with so unstable a crystal. Its own atoms' chemical potentials are on average 0.05 eV higher than those that are used, and one element's may be many times that, which would shift the formation energies, but not the levels.", "With so narrow a gap in r²SCAN the bands are far from parabolic, so the band mass is rough, and so is a shallow level's depth. Only the nearest neighbours are listed, so longer bonds may be left out."]}, "run_times": {"this_property": ["Our DFT code, r²SCAN single point, 2 runs (12 atoms): 11 s (36 k-points) and 32 s (150 k-points) on 4 vCPUs (Intel Xeon).", "Our DFT code, r²SCAN single point with band energies, 2 runs (12 atoms, 96 k-points): 9 s (bands at 31 k-points) and 17 s (bands at 138 k-points) on 16 vCPUs (Intel Xeon).", "Our DFT code, r²SCAN single point with band energies, 4 runs (12 atoms): from 24 s (96 k-points, bands at 13 k-points) to 30 s (96 k-points, bands at 26 k-points) on 4 vCPUs (Intel Xeon), summing to 1.8 min.", "Our DFT code, HSE06 single point with band energies, 3 runs (12 atoms, 80 k-points): from 5.5 min (bands at 2 k-points) to 8.9 min (bands at 10 k-points) on 16 vCPUs (Intel Xeon), summing to 21 min.", "Our DFT code, HSE06 single point (12 atoms, 80 k-points): 3.6 min on 16 vCPUs (Intel Xeon).", "Our DFT code, r²SCAN DFPT permittivity and Born charges with their ground state (12 atoms, 36 k-points): 6.4 min on 16 vCPUs (Intel Xeon).", "Our DFT code, r²SCAN DFPT Γ-point phonons with their ground state (12 atoms, 36 k-points): 25 min on 16 vCPUs (Intel Xeon).", "pydefect, finite-size charge corrections, 8 runs: 2 to 3 s each on 4 vCPUs (AMD EPYC), summing to 23 s.", "Its runs, timed or not, include those on the perfect crystal, and any on an element, but not those behind its hull of competing phases."]}}